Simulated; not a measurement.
{"material": "amorphous SiO₂/largely crystalline HfO₂ with an oxide layer of 50% Ca and 50% Pr", "family": "dipole layers between amorphous silica and largely crystalline hafnia", "design": {"dopant": "Pr", "codopant": "Ca", "share": 50}, "added_cations_1e14_per_cm2": {"Ca": 3.63, "Pr": 3.63}, "method": "Learned potentials made this structure. NEP89 quenched the two films, and PET-MAD relaxed them, and then, with every mass set to 25 u, melted the middle of the stack at 5000 K, held it at 3200 K for 4.5 ps, cooled it to 1400 K in 9 ps and then to 100 K, and relaxed it. r²SCAN in our DFT code at 500 eV (PAW, Γ point, dipole correction) then relaxed it for up to 12 steps, towards 0.12 eV/Å. Atoms tagged 0 stayed where the potentials put them, and those tagged 2 moved as one body. The undoped stacks' and crystalline oxides' values were calculated beforehand in our DFT code, with the same PAW files. A threshold shift is the vacuum step of a blank, which is the same stack with a layer of HfO₂, less this stack's. The learned potential is poor for open 4f shells, so it melted La in place of Pr, and only the DFT relaxation tells the two apart. There Pr is trivalent, with its 4f electrons held in the core, so their levels are left out of the gap.", "check_against_measurements": "This method missed its check: for six elements, differences between mean shifts were 0.32 V off, where 0.25 was allowed and predicting no change gives 0.44. That supports a large change's direction, and not its size. The other quantities are unchecked. No measured shift was compared for Ca. No measured shift was compared for Pr.", "limits": "There is no silicon channel, gate metal or fixed charge, and the layer was put at the interface by hand. The potentials have no explicit long-range electrostatics. PET-MAD's energies favour large dipoles more than r²SCAN's do, so it probably exaggerates differences between layers. The slab's free faces can set its gap. The melt's height is fixed by an assumed volume for each oxide, which the added thickness mostly repeats.", "note": "This is one small glass. Its step scatters from glass to glass by 0.6 to 1.2 V, depending on the layer, so only the mean of many is a prediction. A state's shares are as our DFT code divides it among the atoms, and another division would give other shares.", "caution": "Some of these results are doubtful; see the notes after them.", "zero_of_the_shifts": "The blank only adds HfO₂ to HfO₂, which should shift nothing, yet its vacuum step lies 0.26 ± 0.05 V from that of the stack with no layer, for an unknown cause. So the zero of these shifts is unsure by about that much, and those from the blank were mostly more negative than the measured ones.", "threshold_shift_of_all_cells_V": {"mean": -0.807, "standard_error": 0.086, "cells": 125, "mean_from_the_stack_with_no_layer": -0.549}, "r2SCAN": {"vacuum_step_hafnia_less_silica_eV": 0.028, "slab_gap_eV": 3.806, "highest_filled_state_shares": {"Si": 0.01, "O": 0.92, "Hf": 0.04, "Pr": 0.02, "Ca": 0.01}, "lowest_empty_state_shares": {"Si": 0.22, "O": 0.72, "Hf": 0.01, "Pr": 0.02, "Ca": 0.04}, "threshold_shift_V": -1.633, "largest_force_left_eV_per_angstrom": 0.116, "dopants": {"Ca": {"effective_coordination_number": 5.04, "oxygen_bond_angstrom": 2.343, "share_of_its_oxygens_on_Si": 0.45, "share_of_its_oxygens_on_Hf": 0.68}, "Pr": {"effective_coordination_number": 5.02, "oxygen_bond_angstrom": 2.38, "share_of_its_oxygens_on_Si": 0.53, "share_of_its_oxygens_on_Hf": 0.58}}, "Si_O_Si_bridges": 41, "oxygens_on_one_Si": 15, "O_O_bonds": 0}, "structure_from_the_learned_potentials": {"cell_angstrom": [10.5, 10.5, 29.0], "elements": "Si Si O O Si O O Si O Si Si Si O O O O Si Si O O O O Si O O O O O Si O Si O O O O O Si O Si O Si O O O O O O O O O Si O Si Si Si Si O Si O O O O O Si Si O O O O O O Si O Hf O Hf O O O O O O O O O Hf O Hf Hf O O O O O O Hf Hf O Hf Hf O O O O O O Hf Hf O Hf Hf Hf O O Hf O Hf O O Hf O Hf O O Hf Hf O Hf O O O O O O Hf O O O O Hf O Hf O O Pr O Ca O O Ca O O O Pr O O O Pr Pr Ca O Ca", "tags": "011000010001101000101101010110100101011010111000000101110001111011010101222121111121211212211212111121122221112122212222222212112221112211221111111111111111111111", "positions_angstrom": [[4.136, 7.156, 6.35], [5.91, 10.38, 12.75], [7.959, 2.598, 11.258], [8.192, 3.64, 8.668], [0.783, 10.255, 6.002], [3.46, 0.611, 9.034], [5.888, 6.121, 8.568], [5.751, 6.412, 11.412], [10.328, 5.417, 7.947], [1.398, 2.364, 6.495], [1.23, 7.497, 5.921], [6.85, 7.658, 13.773], [6.863, 9.05, 12.837], [1.045, 3.868, 6.071], [2.95, 4.26, 10.97], [9.166, 0.664, 8.867], [3.33, 0.616, 7.426], [4.938, 7.411, 8.965], [5.709, 6.696, 12.989], [4.761, 0.127, 6.887], [9.24, 1.95, 13.636], [8.26, 6.945, 14.063], [5.347, 4.935, 7.546], [2.93, 1.041, 11.593], [4.253, 4.158, 8.456], [4.809, 10.298, 13.926], [7.31, 9.97, 7.103], [1.252, 6.948, 10.022], [8.773, 6.572, 10.7], [4.71, 5.647, 6.231], [8.773, 3.468, 10.184], [0.608, 2.029, 7.876], [0.932, 1.259, 5.366], [0.825, 0.36, 10.112], [3.703, 7.352, 7.909], [5.456, 4.901, 10.918], [5.804, 9.42, 7.171], [4.849, 2.475, 10.311], [0.709, 10.36, 18.703], [8.168, 1.87, 6.721], [0.036, 1.404, 9.249], [9.794, 10.191, 6.598], [1.364, 1.35, 14.696], [5.25, 0.008, 11.202], [3.138, 4.223, 13.778], [0.265, 6.257, 5.478], [1.03, 7.616, 7.55], [5.348, 8.243, 6.103], [2.071, 10.156, 7.02], [5.714, 8.797, 8.675], [7.937, 3.423, 7.095], [10.226, 2.721, 10.151], [8.584, 0.428, 7.345], [2.234, 4.49, 12.477], [4.33, 3.993, 10.152], [0.95, 7.22, 11.694], [6.418, 3.913, 6.918], [10.377, 4.962, 6.384], [2.784, 7.264, 5.493], [4.619, 7.322, 10.547], [9.831, 7.026, 11.854], [8.981, 4.968, 10.736], [4.821, 8.999, 18.235], [0.256, 6.779, 8.715], [4.146, 1.06, 10.59], [7.228, 6.915, 10.921], [2.973, 2.084, 6.797], [9.31, 7.258, 9.312], [0.846, 8.879, 5.151], [1.728, 6.082, 12.545], [8.918, 4.305, 6.14], [7.835, 2.426, 12.918], [3.484, 0.301, 23.785], [10.104, 7.298, 22.322], [5.97, 2.049, 22.022], [8.559, 5.66, 19.721], [5.967, 5.548, 22.029], [4.649, 3.868, 16.336], [6.259, 0.228, 16.674], [10.008, 9.161, 18.284], [3.542, 7.93, 15.711], [3.439, 0.202, 16.178], [0.718, 9.047, 22.029], [9.658, 5.837, 18.1], [0.716, 5.549, 22.035], [0.649, 7.232, 18.217], [4.583, 7.335, 20.229], [2.191, 2.049, 23.414], [5.779, 0.575, 18.504], [8.732, 3.797, 23.79], [8.693, 2.054, 21.826], [4.519, 3.885, 20.094], [7.281, 7.284, 20.24], [3.446, 2.056, 21.83], [4.522, 0.267, 20.207], [10.103, 3.798, 22.319], [3.078, 2.056, 19.814], [6.74, 2.445, 18.818], [4.916, 9.471, 15.828], [8.59, 1.94, 19.507], [5.968, 9.048, 22.026], [9.759, 10.202, 15.408], [9.424, 3.784, 20.061], [3.444, 9.046, 21.833], [3.482, 3.798, 23.788], [8.69, 5.548, 21.833], [2.19, 5.547, 23.418], [3.3, 9.004, 19.672], [10.432, 3.685, 15.706], [8.505, 8.929, 19.661], [2.189, 9.047, 23.417], [10.134, 1.593, 15.812], [8.732, 0.301, 23.78], [8.731, 7.298, 23.792], [7.438, 9.047, 23.414], [4.447, 5.8, 18.145], [10.106, 0.299, 22.313], [6.291, 3.797, 23.839], [3.441, 5.548, 21.832], [7.44, 2.049, 23.41], [3.481, 7.298, 23.787], [4.856, 0.299, 22.315], [6.293, 0.3, 23.84], [1.041, 3.797, 23.846], [3.042, 5.504, 19.642], [7.438, 5.547, 23.417], [6.91, 5.289, 18.564], [5.408, 3.865, 18.16], [1.043, 0.299, 23.84], [1.041, 7.3, 23.849], [6.29, 7.299, 23.842], [4.268, 2.02, 18.24], [1.98, 0.324, 19.778], [10.009, 0.365, 19.984], [4.853, 3.798, 22.314], [8.692, 9.044, 21.831], [2.087, 7.27, 19.857], [9.867, 7.3, 20.169], [0.718, 2.05, 22.026], [4.853, 7.296, 22.316], [7.492, 8.301, 17.996], [5.958, 7.203, 18.721], [0.859, 0.889, 17.443], [1.968, 3.68, 19.629], [0.764, 1.343, 12.458], [6.349, 8.075, 15.245], [0.301, 3.898, 17.947], [7.41, 0.146, 19.658], [9.215, 2.143, 17.69], [8.71, 8.372, 16.055], [7.578, 3.876, 13.54], [0.489, 7.471, 16.239], [6.717, 1.26, 13.044], [9.578, 4.851, 14.009], [1.898, 5.62, 17.863], [1.438, 8.678, 12.055], [0.842, 3.68, 12.554], [3.268, 5.736, 15.823], [1.605, 9.476, 15.631], [2.287, 9.297, 10.143], [1.858, 9.097, 18.173], [3.661, 2.112, 15.065]]}, "structure_after_r2SCAN": {"cell_angstrom": [10.5, 10.5, 29.0], "elements": "Si Si O O Si O O Si O Si Si Si O O O O Si Si O O O O Si O O O O O Si O Si O O O O O Si O Si O Si O O O O O O O O O Si O Si Si Si Si O Si O O O O O Si Si O O O O O O Si O Hf O Hf O O O O O O O O O Hf O Hf Hf O O O O O O Hf Hf O Hf Hf O O O O O O Hf Hf O Hf Hf Hf O O Hf O Hf O O Hf O Hf O O Hf Hf O Hf O O O O O O Hf O O O O Hf O Hf O O Pr O Ca O O Ca O O O Pr O O O Pr Pr Ca O Ca", "tags": "011000010001101000101101010110100101011010111000000101110001111011010101222121111121211212211212111121122221112122212222222212112221112211221111111111111111111111", "positions_angstrom": [[4.136, 7.156, 6.35], [5.75, 10.298, 12.618], [7.814, 2.515, 11.136], [8.192, 3.64, 8.668], [0.783, 10.255, 6.002], [3.46, 0.611, 9.034], [5.888, 6.121, 8.568], [5.684, 6.366, 11.353], [10.328, 5.417, 7.947], [1.398, 2.364, 6.495], [1.23, 7.497, 5.921], [6.649, 7.604, 13.643], [6.722, 8.989, 12.709], [1.045, 3.868, 6.071], [2.804, 4.216, 10.784], [9.166, 0.664, 8.867], [3.33, 0.616, 7.426], [4.938, 7.411, 8.965], [5.535, 6.621, 12.909], [4.761, 0.127, 6.887], [9.075, 1.75, 13.399], [8.068, 6.916, 13.868], [5.347, 4.935, 7.546], [2.926, 1.063, 11.565], [4.253, 4.158, 8.456], [4.535, 10.122, 13.644], [7.31, 9.97, 7.103], [1.232, 7.0, 10.037], [8.726, 6.51, 10.696], [4.71, 5.647, 6.231], [8.711, 3.42, 10.177], [0.608, 2.029, 7.876], [0.932, 1.259, 5.366], [0.852, 0.345, 10.102], [3.703, 7.352, 7.909], [5.36, 4.87, 10.885], [5.804, 9.42, 7.171], [4.84, 2.483, 10.29], [0.352, 10.196, 18.255], [8.168, 1.87, 6.721], [0.044, 1.375, 9.234], [9.794, 10.191, 6.598], [1.186, 1.153, 14.389], [5.16, -0.075, 11.044], [2.952, 3.947, 13.506], [0.265, 6.257, 5.478], [1.03, 7.616, 7.55], [5.348, 8.243, 6.103], [2.071, 10.156, 7.02], [5.714, 8.797, 8.675], [7.937, 3.423, 7.095], [10.174, 2.685, 10.134], [8.584, 0.428, 7.345], [2.094, 4.474, 12.281], [4.26, 3.971, 10.11], [0.914, 7.185, 11.695], [6.418, 3.913, 6.918], [10.377, 4.962, 6.384], [2.784, 7.264, 5.493], [4.571, 7.317, 10.526], [9.814, 6.909, 11.858], [8.875, 4.907, 10.762], [4.442, 8.816, 17.757], [0.256, 6.779, 8.715], [4.129, 1.084, 10.536], [7.176, 6.862, 10.9], [2.973, 2.084, 6.797], [9.291, 7.205, 9.326], [0.846, 8.879, 5.151], [1.842, 6.105, 12.464], [8.918, 4.305, 6.14], [7.67, 2.326, 12.793], [3.053, 0.129, 23.284], [9.673, 7.127, 21.82], [5.539, 1.877, 21.52], [8.182, 5.507, 19.223], [5.537, 5.376, 21.527], [4.419, 3.69, 15.89], [5.785, 0.188, 16.226], [9.638, 9.02, 17.802], [3.231, 7.66, 15.196], [3.002, -0.108, 15.814], [0.288, 8.875, 21.528], [9.277, 5.685, 17.589], [0.285, 5.378, 21.533], [0.291, 7.063, 17.731], [4.187, 7.156, 19.729], [1.76, 1.878, 22.912], [5.393, 0.462, 18.079], [8.302, 3.626, 23.288], [8.262, 1.882, 21.324], [4.123, 3.715, 19.618], [6.9, 7.114, 19.769], [3.015, 1.884, 21.328], [4.101, 0.103, 19.703], [9.673, 3.627, 21.817], [2.631, 1.843, 19.304], [6.361, 2.298, 18.403], [4.516, 9.219, 15.56], [8.206, 1.769, 19.039], [5.538, 8.876, 21.525], [9.593, 10.046, 15.095], [9.035, 3.627, 19.572], [3.014, 8.875, 21.331], [3.051, 3.626, 23.286], [8.26, 5.376, 21.332], [1.759, 5.376, 22.917], [2.889, 8.821, 19.178], [10.349, 3.512, 15.374], [8.132, 8.795, 19.2], [1.759, 8.875, 22.915], [9.935, 1.438, 15.494], [8.302, 0.129, 23.278], [8.3, 7.127, 23.29], [7.008, 8.875, 22.913], [4.066, 5.622, 17.671], [9.676, 0.127, 21.811], [5.86, 3.626, 23.338], [3.01, 5.376, 21.33], [7.01, 1.878, 22.908], [3.05, 7.126, 23.285], [4.426, 0.127, 21.814], [5.863, 0.129, 23.338], [0.61, 3.625, 23.344], [2.672, 5.322, 19.182], [7.008, 5.375, 22.915], [6.549, 5.146, 18.068], [5.069, 3.713, 17.721], [0.613, 0.128, 23.338], [0.61, 7.129, 23.348], [5.86, 7.127, 23.34], [3.862, 1.873, 17.753], [1.578, 0.055, 19.41], [9.6, 0.181, 19.519], [4.422, 3.626, 21.813], [8.262, 8.873, 21.33], [1.698, 7.102, 19.352], [9.486, 7.138, 19.657], [0.288, 1.879, 21.525], [4.423, 7.125, 21.814], [7.096, 8.21, 17.582], [5.599, 7.036, 18.258], [0.577, 0.94, 17.221], [1.585, 3.511, 19.208], [0.682, 1.563, 12.282], [6.12, 7.966, 15.098], [-0.055, 3.717, 17.592], [7.024, 0.0, 19.203], [8.796, 1.986, 17.206], [8.448, 8.332, 15.779], [7.46, 3.771, 13.438], [0.143, 7.223, 15.724], [6.489, 1.211, 12.932], [9.365, 4.91, 13.914], [1.514, 5.428, 17.417], [1.306, 8.633, 12.224], [0.591, 3.892, 12.338], [2.913, 5.454, 15.457], [1.308, 9.16, 14.924], [2.449, 9.402, 10.528], [1.465, 8.947, 17.651], [3.537, 1.804, 14.826]]}, "notes_on_the_results": {"known_limit": "Where our DFT code holds a lanthanide's 4f shell in the core, it uses pslibrary's PAW files with an added f projector. That projector was set by agreement with VASP, so a repeat in VASP isn't wholly independent. "}, "run_times": ["melt and quench of 2 cells with the learned potential PET-MAD, 64 runs (162 atoms): 2,072 to 5,404 s each on 4 vCPUs (AMD EPYC, Intel Xeon).", "r²SCAN relaxation in our DFT code, 126 runs (162 atoms): 146 to 1,388 s each on 16 vCPUs (AMD EPYC, Intel Xeon).", "HSE06 single point in our DFT code, 4 runs (162 atoms): 453 to 1,267 s each on 16 vCPUs (AMD EPYC, Intel Xeon)."]}